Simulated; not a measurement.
{"material": "amorphous SiO₂/largely crystalline HfO₂ with an oxide layer of 50% Ca and 50% Nb, at 3.6×10¹⁴ cations/cm²", "family": "thinner and thicker dipole layers between amorphous silica and largely crystalline hafnia", "design": {"dopant": "Ca", "codopant": "Nb", "share": 50, "cations": 4}, "added_cations_1e14_per_cm2": {"Ca": 1.81, "Nb": 1.81}, "method": "Learned potentials made this structure. NEP89 quenched the two films, and PET-MAD relaxed them, and then, with every mass set to 25 u, melted the middle of the stack at 5000 K, held it at 3200 K for 4.5 ps, cooled it to 1400 K in 9 ps and then to 100 K, and relaxed it. r²SCAN at 500 eV (PAW, Γ point, dipole correction) then relaxed it for up to 12 steps, towards 0.12 eV/Å. Atoms tagged 0 stayed where the potentials put them, and those tagged 2 moved as one body. The undoped stacks' and crystalline oxides' values were calculated beforehand in the DFT code, with the same PAW files. A threshold shift is the vacuum step of a blank, which is the same stack with a layer of HfO₂, less this stack's. The blank's layer has as many cations as this one. What HSE06 adds to the blank is taken from a blank with eight. No cell was tested for whether bonds still join the silica to the hafnia.", "check_against_measurements": "At this dose the method failed its check. With La, Al and Y, mean shifts from the blank were 0.165 V off, where predicting no shift gives 0.166, though the three came out in the measured order. From the stack with no layer, which wasn't the check's zero, they were 0.05 V off. The measured values were interpolated or scaled from other doses, and the other elements and quantities are unchecked at this one. No measured shift was compared for Ca. No measured shift was compared for Nb.", "limits": "There is no silicon channel, gate metal or fixed charge, and the layer was put at the interface by hand. The potentials have no explicit long-range electrostatics. PET-MAD's energies favour large dipoles more than r²SCAN's do, so it probably exaggerates differences between layers. The slab's free faces can set its gap. The melt's height is fixed by an assumed volume for each oxide, which the added thickness mostly repeats.", "note": "This is one small glass. Its step scatters from glass to glass by 0.6 to 1.2 V, depending on the layer, so only the mean of many is a prediction. A state's shares are as the DFT code divides it among the atoms, and another division would give other shares.", "zero_of_the_shifts": "The blank only adds HfO₂ to HfO₂, which should shift nothing, yet its vacuum step lies 0.21 ± 0.05 V from that of the stack with no layer, for an unknown cause. So the zero of these shifts is unsure by about that much, and those from the blank were mostly more negative than the measured ones.", "threshold_shift_of_all_cells_V": {"mean": -0.224, "standard_error": 0.067, "cells": 128, "mean_from_the_stack_with_no_layer": -0.011}, "r2SCAN": {"vacuum_step_hafnia_less_silica_eV": -1.215, "slab_gap_eV": 3.67, "highest_filled_state_shares": {"Si": 0.04, "O": 0.94, "Hf": 0.0, "Ca": 0.02, "Nb": 0.0}, "lowest_empty_state_shares": {"Si": 0.02, "O": 0.32, "Hf": 0.08, "Ca": 0.0, "Nb": 0.59}, "threshold_shift_V": -0.528, "largest_force_left_eV_per_angstrom": 0.097, "dopants": {"Ca": {"effective_coordination_number": 4.62, "oxygen_bond_angstrom": 2.324, "share_of_its_oxygens_on_Si": 0.33, "share_of_its_oxygens_on_Hf": 0.56}, "Nb": {"effective_coordination_number": 3.99, "oxygen_bond_angstrom": 1.874, "share_of_its_oxygens_on_Si": 0.33, "share_of_its_oxygens_on_Hf": 0.56}}, "Si_O_Si_bridges": 43, "oxygens_on_one_Si": 10, "O_O_bonds": 0}, "structure_from_the_learned_potentials": {"cell_angstrom": [10.5, 10.5, 28.0], "elements": "Si O O O O O O Si O Si O O Si O Si Si O O O O O O O Si O Si Si Si O Si O O Si O Si O O O Si Si O O O O O O Si Si O O O O O O Si Si O O O O O Si Si O O O O Si O Si O Si O Hf Hf O Hf Hf Hf O O Hf Hf O O Hf Hf O Hf O O O O O O O Hf O Hf Hf O O O Hf O O O O O O Hf O O Hf O O O Hf O O O Hf O O O Hf O Hf O O O O O O O Hf Hf O Hf Hf O O O O Ca O Nb Ca O O O O Nb O O", "tags": "00010101010100010110011010101001110000010110100111100011001011001011111012222121222122121121212221111221221122111111122222211221112121211221211111111111111", "positions_angstrom": [[4.192, 7.309, 6.286], [10.113, 2.678, 6.962], [5.676, 0.878, 5.164], [4.355, 4.632, 12.123], [7.445, 2.252, 6.669], [5.395, 9.477, 12.491], [2.158, 2.069, 6.44], [5.496, 8.664, 13.882], [2.629, 6.923, 6.058], [1.984, 1.747, 12.585], [1.363, 6.406, 8.387], [2.424, 5.361, 10.574], [7.486, 5.762, 8.62], [6.693, 7.176, 8.507], [5.198, 10.013, 5.983], [8.218, 0.32, 9.83], [8.448, 8.192, 6.419], [7.711, 5.569, 10.256], [9.373, 6.903, 12.194], [10.499, 6.681, 6.019], [5.989, 3.708, 5.296], [3.959, 3.358, 9.871], [0.923, 7.419, 10.716], [3.377, 1.341, 7.236], [10.431, 9.37, 12.118], [1.363, 6.176, 6.759], [9.81, 0.266, 12.563], [5.959, 2.256, 6.046], [4.357, 9.328, 14.872], [1.162, 3.162, 7.122], [6.44, 9.789, 7.004], [7.182, 5.733, 12.888], [1.062, 5.991, 9.925], [9.153, 0.764, 11.106], [8.837, 1.728, 7.267], [5.156, 6.067, 5.926], [8.263, 9.516, 8.822], [6.666, 4.734, 7.666], [5.213, 7.354, 9.124], [1.732, 6.692, 14.602], [4.788, 8.552, 5.38], [2.866, 0.547, 13.175], [4.873, 5.935, 9.852], [4.737, 2.256, 7.146], [6.786, 0.075, 10.555], [1.644, 3.34, 8.678], [6.424, 5.077, 6.072], [6.157, 9.172, 11.116], [8.848, 0.217, 13.818], [4.708, 4.224, 14.618], [2.523, 5.495, 13.912], [8.926, 6.031, 7.937], [8.643, 1.626, 8.874], [3.774, 10.405, 6.652], [3.536, 4.336, 13.499], [7.875, 6.497, 11.662], [4.245, 7.67, 7.884], [7.83, 5.786, 5.572], [5.06, 8.631, 10.072], [1.404, 4.589, 6.436], [1.238, 7.659, 13.39], [0.233, 7.789, 12.115], [8.938, 6.659, 6.426], [8.978, 0.225, 6.654], [9.755, 4.175, 13.05], [2.813, 1.052, 8.733], [10.397, 4.966, 10.13], [2.646, 2.444, 9.596], [1.919, 2.036, 10.973], [3.924, 4.851, 10.583], [7.234, 7.981, 11.334], [8.029, 9.513, 7.212], [6.014, 9.501, 17.024], [9.566, 1.54, 22.409], [4.318, 9.374, 21.308], [0.82, 7.935, 22.833], [6.067, 1.538, 22.41], [0.784, 3.332, 17.39], [9.566, 6.79, 22.408], [4.35, 9.566, 19.269], [2.568, 8.257, 21.016], [7.816, 9.376, 21.312], [2.568, 6.786, 22.405], [5.996, 3.932, 17.281], [0.814, 5.494, 22.775], [0.817, 4.123, 21.307], [9.46, 5.845, 18.759], [7.812, 5.496, 22.782], [2.779, 0.299, 18.727], [0.824, 9.976, 18.976], [7.818, 2.689, 22.835], [7.888, 4.496, 15.303], [6.068, 3.009, 21.02], [2.199, 2.077, 18.044], [7.818, 7.938, 22.836], [4.317, 7.935, 22.834], [7.816, 4.126, 21.31], [2.544, 4.527, 17.119], [6.191, 5.548, 14.656], [6.103, 0.086, 18.708], [7.83, 9.564, 19.263], [2.567, 3.006, 21.015], [4.315, 2.686, 22.834], [4.501, 8.144, 16.729], [7.812, 0.247, 22.784], [9.555, 0.287, 20.825], [1.237, 0.03, 15.401], [5.801, 6.503, 16.485], [0.82, 2.685, 22.833], [2.563, 0.282, 20.823], [2.481, 5.79, 18.712], [7.759, 6.77, 18.489], [4.226, 4.392, 19.134], [4.094, 3.114, 17.384], [9.236, 9.795, 16.892], [0.395, 1.469, 12.806], [0.358, 3.234, 15.412], [0.818, 9.373, 21.307], [9.566, 8.261, 21.02], [6.062, 0.286, 20.824], [0.814, 0.244, 22.777], [4.317, 4.124, 21.307], [2.564, 5.532, 20.823], [9.82, 2.039, 17.822], [7.44, 1.656, 15.978], [6.068, 6.787, 22.409], [6.061, 5.535, 20.822], [6.086, 5.649, 18.495], [3.624, 1.839, 15.794], [4.146, 6.936, 18.371], [4.318, 0.244, 22.78], [9.536, 4.568, 17.213], [6.068, 8.26, 21.021], [7.551, 1.519, 18.632], [9.555, 5.536, 20.823], [7.92, 3.062, 17.339], [9.359, 0.276, 18.679], [9.567, 3.011, 21.02], [2.567, 1.537, 22.407], [7.892, 10.32, 15.523], [4.317, 5.493, 22.778], [0.746, 6.872, 18.381], [7.791, 4.319, 19.145], [0.819, 4.39, 19.195], [9.892, 3.183, 11.054], [6.938, 8.873, 14.542], [2.964, 0.255, 15.116], [0.828, 8.701, 16.866], [0.277, 6.169, 15.195], [2.549, 7.413, 15.801], [4.61, 1.495, 18.437], [5.125, 7.109, 13.924], [9.747, 4.572, 14.772], [2.55, 3.075, 13.279], [3.044, 9.708, 17.045]]}, "structure_after_r2SCAN": {"cell_angstrom": [10.5, 10.5, 28.0], "elements": "Si O O O O O O Si O Si O O Si O Si Si O O O O O O O Si O Si Si Si O Si O O Si O Si O O O Si Si O O O O O O Si Si O O O O O O Si Si O O O O O Si Si O O O O Si O Si O Si O Hf Hf O Hf Hf Hf O O Hf Hf O O Hf Hf O Hf O O O O O O O Hf O Hf Hf O O O Hf O O O O O O Hf O O Hf O O O Hf O O O Hf O O O Hf O Hf O O O O O O O Hf Hf O Hf Hf O O O O Ca O Nb Ca O O O O Nb O O", "tags": "00010101010100010110011010101001110000010110100111100011001011001011111012222121222122121121212221111221221122111111122222211221112121211221211111111111111", "positions_angstrom": [[4.192, 7.309, 6.286], [10.113, 2.678, 6.962], [5.676, 0.878, 5.164], [4.283, 4.614, 12.149], [7.445, 2.252, 6.669], [5.3, 9.455, 12.482], [2.158, 2.069, 6.44], [5.26, 8.484, 13.783], [2.629, 6.923, 6.058], [1.849, 1.62, 12.499], [1.363, 6.406, 8.387], [2.397, 5.38, 10.58], [7.486, 5.762, 8.62], [6.693, 7.176, 8.507], [5.198, 10.013, 5.983], [8.177, 0.311, 9.821], [8.448, 8.192, 6.419], [7.69, 5.57, 10.254], [9.329, 6.898, 12.184], [10.499, 6.681, 6.019], [5.989, 3.708, 5.296], [3.902, 3.333, 9.936], [0.869, 7.421, 10.691], [3.377, 1.341, 7.236], [10.43, 9.346, 12.169], [1.363, 6.176, 6.759], [9.709, 0.205, 12.568], [5.959, 2.256, 6.046], [4.102, 9.08, 14.795], [1.162, 3.162, 7.122], [6.44, 9.789, 7.004], [7.131, 5.757, 12.884], [1.036, 5.988, 9.918], [9.12, 0.697, 11.086], [8.837, 1.728, 7.267], [5.156, 6.067, 5.926], [8.263, 9.516, 8.822], [6.666, 4.734, 7.666], [5.213, 7.354, 9.124], [1.546, 6.502, 14.564], [4.788, 8.552, 5.38], [2.67, 0.352, 13.022], [4.854, 5.926, 9.855], [4.737, 2.256, 7.146], [6.737, 0.081, 10.541], [1.644, 3.34, 8.678], [6.424, 5.077, 6.072], [6.109, 9.179, 11.121], [8.628, 0.098, 13.722], [4.51, 4.112, 14.619], [2.27, 5.267, 13.865], [8.926, 6.031, 7.937], [8.643, 1.626, 8.874], [3.774, 10.405, 6.652], [3.392, 4.214, 13.454], [7.831, 6.505, 11.658], [4.245, 7.67, 7.884], [7.83, 5.786, 5.572], [5.033, 8.635, 10.057], [1.404, 4.589, 6.436], [1.204, 7.545, 13.367], [0.198, 7.762, 12.106], [8.938, 6.659, 6.426], [8.978, 0.225, 6.654], [9.482, 4.091, 12.917], [2.813, 1.052, 8.733], [10.382, 4.948, 10.113], [2.602, 2.421, 9.607], [1.757, 1.958, 10.9], [3.89, 4.854, 10.598], [7.2, 7.997, 11.322], [8.029, 9.513, 7.212], [5.741, 9.374, 16.885], [9.239, 1.331, 22.237], [3.991, 9.164, 21.136], [0.492, 7.725, 22.661], [5.74, 1.329, 22.238], [0.464, 3.134, 17.215], [9.239, 6.58, 22.236], [4.044, 9.331, 19.047], [2.241, 8.048, 20.844], [7.488, 9.167, 21.14], [2.24, 6.577, 22.233], [5.686, 3.748, 17.164], [0.486, 5.285, 22.603], [0.49, 3.914, 21.135], [9.149, 5.641, 18.602], [7.485, 5.287, 22.61], [2.452, 0.123, 18.564], [0.501, 9.783, 18.819], [7.491, 2.479, 22.664], [7.59, 4.325, 15.177], [5.74, 2.8, 20.848], [1.87, 1.887, 17.89], [7.491, 7.729, 22.664], [3.989, 7.726, 22.662], [7.488, 3.917, 21.138], [2.229, 4.321, 16.942], [5.958, 5.5, 14.543], [5.802, -0.043, 18.556], [7.508, 9.383, 19.095], [2.24, 2.797, 20.843], [3.988, 2.476, 22.662], [4.2, 8.034, 16.788], [7.485, 0.038, 22.612], [9.228, 0.078, 20.653], [0.944, -0.264, 15.158], [5.491, 6.413, 16.345], [0.492, 2.476, 22.661], [2.235, 0.073, 20.651], [2.172, 5.566, 18.543], [7.443, 6.561, 18.335], [3.871, 4.148, 18.971], [3.782, 2.92, 17.192], [8.948, 9.612, 16.734], [0.263, 1.436, 12.814], [0.047, 3.104, 15.232], [0.49, 9.164, 21.136], [9.238, 8.052, 20.848], [5.735, 0.077, 20.652], [0.486, 0.035, 22.605], [3.99, 3.915, 21.135], [2.236, 5.323, 20.651], [9.504, 1.84, 17.623], [7.092, 1.441, 15.862], [5.74, 6.577, 22.237], [5.734, 5.326, 20.65], [5.771, 5.452, 18.358], [3.29, 1.593, 15.642], [3.892, 6.682, 18.325], [3.99, 0.034, 22.608], [9.235, 4.391, 17.043], [5.741, 8.05, 20.849], [7.258, 1.36, 18.508], [9.227, 5.327, 20.651], [7.608, 2.882, 17.166], [9.041, 0.092, 18.518], [9.239, 2.802, 20.848], [2.24, 1.328, 22.235], [7.611, 10.128, 15.38], [3.989, 5.284, 22.606], [0.438, 6.668, 18.25], [7.5, 4.117, 18.987], [0.499, 4.18, 19.024], [9.828, 3.128, 10.954], [6.707, 8.593, 14.483], [2.68, -0.004, 14.945], [0.501, 8.485, 16.712], [0.038, 6.054, 15.081], [2.346, 7.156, 15.814], [4.276, 1.308, 18.278], [4.868, 6.947, 13.623], [9.453, 4.47, 14.638], [2.525, 2.901, 13.157], [2.683, 9.53, 16.891]]}, "run_times": ["melt and quench of 2 cells with the learned potential PET-MAD, 64 runs (155 atoms): 2,238 to 5,243 s each on 4 vCPUs (AMD EPYC, Intel Xeon).", "r²SCAN relaxation, 128 runs (155 atoms): 98 to 640 s each on 16 vCPUs (AMD EPYC, Intel Xeon).", "HSE06 single point, 4 runs (155 atoms): 400 to 647 s each on 16 vCPUs (AMD EPYC)."]}